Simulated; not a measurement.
{"formula": "Sr2YAlTe5", "space_group": "Cmc2_1", "property": "electric field gradients and quadrupole couplings", "method": {"name": "r²SCAN+rVV10", "program": "dft", "known_error": "In our tests on 74 crystals, 83 quadrupole couplings of various elements lay typically 10% from the measured ones, and within 25% four times in five, though small ones can be far off."}, "notes": ["The gradients are for atoms at rest. Vzz is the tensor's principal value of largest size. A coupling is the size of eQVzz/h, for the isotope's tabulated quadrupole moment Q (Stone, IAEA, INDC(NDS)-0833, 2021). A site's number counts its element's sites in the structure's order.", "Spin–orbit coupling is left out, which can move the gradients at and beside Te. In our tests it moved some heavy elements' by next to nothing, and Bi's in Bi₂Se₃ by over half.", "The remaining notes are on the crystal's structure and ground state.", "The gap in r²SCAN+rVV10 is typically 20 to 30% too narrow, by our tests.", "With spin–orbit coupling a gap in r²SCAN+rVV10 is usually too narrow, so it needn't be nearer the real one than the gap without."], "caution": "Some of these results are doubtful; see the notes after them.", "structure": {"cell": {"a": 4.361, "b": 19.802, "c": 13.788}, "sites": [["Sr", "4a", 0, 0.1196, 0], ["Sr", "4a", 0, 0.1237, 0.3566], ["Y", "4a", 0, 0.2044, 0.6563], ["Al", "4a", 0, 0.4393, 0.255], ["Te", "4a", 0, 0.0429, 0.6451], ["Te", "4a", 0, 0.2945, 0.0046], ["Te", "4a", 0, 0.3124, 0.3172], ["Te", "4a", 0, 0.3554, 0.6767], ["Te", "4a", 0, 0.5014, 0.4177]], "relaxed_in": "r²SCAN+rVV10", "starting_structure": "a calculated one from the Alexandria database"}, "values": {"sites": {"Sr1": {"Vzz_1e21_V_per_m2": 2.27, "asymmetry": 0.55, "isotope": "87Sr", "quadrupole_coupling_size_MHz": 16.8, "highest_NQR_line_MHz": 2.73}, "Sr2": {"Vzz_1e21_V_per_m2": 2.96, "asymmetry": 0.99, "isotope": "87Sr", "quadrupole_coupling_size_MHz": 21.8, "highest_NQR_line_MHz": 3.33}, "Y": {"Vzz_1e21_V_per_m2": -1.12, "asymmetry": 0.49}, "Al": {"Vzz_1e21_V_per_m2": -1.29, "asymmetry": 0.49, "Vzz_axis": "towards a neighbouring Te", "isotope": "27Al", "quadrupole_coupling_size_MHz": 4.57, "highest_NQR_line_MHz": 1.31}, "Te1": {"Vzz_1e21_V_per_m2": 25.7, "asymmetry": 0.79}, "Te2": {"Vzz_1e21_V_per_m2": -3.78, "asymmetry": 0.03}, "Te3": {"Vzz_1e21_V_per_m2": 17.1, "asymmetry": 0.05}, "Te4": {"Vzz_1e21_V_per_m2": 5.67, "asymmetry": 0.45}, "Te5": {"Vzz_1e21_V_per_m2": 24.6, "asymmetry": 0.15}}}, "ground_state": {"method": "r²SCAN+rVV10", "program": "dft", "energy_above_hull_meV_per_atom": 9, "magnetic_order": "none"}, "notes_on_the_results": {"notes": ["By Löwdin's projections, Al's p orbital along the axis of Vzz holds 0.64 electrons, and the two across it 0.61 each on average. These counts move charge from anions to cations, so they compare only between sites with like neighbours, and to about 0.03 electron. In our tests an imbalance of under 0.2 electron followed the gradient poorly.", "Where the asymmetry is near 1, Vzz's sign and axis say little."]}, "run_times": {"this_property": ["r²SCAN+rVV10 single point with electric field gradients (18 atoms, 80 k-points): 28 s on 16 vCPUs (AMD EPYC).", "r²SCAN+rVV10 single point (18 atoms, 80 k-points): 40 s on 16 vCPUs (AMD EPYC).", "Together these used 18 vCPU-minutes."]}}